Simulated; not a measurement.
{"formula": "Ga5Al6", "space_group": "C2/m", "property": "Bader charges", "method": {"name": "r²SCAN, with Bader's analysis of the density", "program": "our DFT code", "known_error": "In our tests on over 100 crystals, our DFT code's and VASP's mean charges of an element differed by 0.01 e in the median, and by about 0.3 e at most, in perchlorates, where our DFT code's match a calculation with all the electrons."}, "notes": ["Sites are numbered by element in the order of the structure's list, and are given only where an element's atoms differ by 0.05 e or more.", "A Bader charge is not an oxidation state: in a salt it's usually smaller, and in an alloy it also counts how the atoms share the space.", "Our own script averages the atoms' charges, and gives any maximum of the density on a bond between two like atoms of a non-metal or metalloid to those atoms.", "Electrons between the atoms, as in an electride, count as an atom's unless the density has a maximum there."], "structure": {"cell": {"a": 7.932, "b": 10.348, "c": 4.912, "beta": 109.56}, "sites": [["Ga", "2a", 0, 0, 0], ["Ga", "4g", 0, 0.2858, 0], ["Ga", "4h", 0, 0.1448, 0.5], ["Al", "4i", 0.2975, 0, 0.8291], ["Al", "8j", 0.1971, 0.3639, 0.6554]], "relaxed_in": "r²SCAN", "starting_structure": "a calculated one from the Alexandria database"}, "values": {"mean_charges_e": {"Ga": -0.65, "Al": 0.54}, "charges_of_unlike_sites_e": {"Ga1": -0.53, "Ga2": -0.68, "Ga3": -0.68, "Al1": 0.59, "Al2": 0.51}, "mean_basin_volumes_Å3": {"Ga": 20.1, "Al": 14.9}}, "ground_state": {"method": "r²SCAN", "program": "our DFT code", "energy_above_hull_meV_per_atom": 135, "magnetic_order": "none"}, "run_times": {"this_property": ["Our DFT code, r²SCAN single point with Bader charges (11 atoms, 490 k-points): 15 s on 16 vCPUs (Intel Xeon)."]}}